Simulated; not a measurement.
{"formula": "FeCO3", "space_group": "R-3c", "property": "relaxed structure and ground state", "method": {"name": "optB88-vdW", "program": "VASP 6.6.1", "in_general": "The crystal is relaxed with density functional theory in VASP, a plane-wave PAW code, using optB88-vdW, a nonlocal van der Waals functional, with spin. DFT starts from a learned potential's guess (PET-MAD or PET-OMat) where that lies near the starting structure, and from the starting structure too where the guess goes far. A few collinear magnetic orders are tried wherever a moment survives, and the relaxation keeps the starting symmetry unless such an order lowers it. All this is at 0 K, for perfectly ordered crystals, without zero-point energy, spin–orbit coupling or a Hubbard U. VASP gives the energies, forces and stresses, and our own optimiser moves the atoms and the cell, with the stress corrected for the finite cutoff.", "caveats": ["This functional's exchange is a GGA's, which makes a magnetic insulator's gap far too narrow, or closes it. In our test rev-vdW-DF2 gave NiCl₂ 1.0 eV, where HSE06 gave 4.2."]}, "notes": ["This functional's exchange is a GGA's, which makes a magnetic insulator's gap far too narrow, or closes it. In our test rev-vdW-DF2 gave NiCl₂ 1.0 eV, where HSE06 gave 4.2."], "caution": "Some of these results are doubtful; see the notes after them.", "values": {"volume_Å3_per_atom": 9.7, "density_g_per_cm3": 3.97, "formation_energy_eV_per_atom": -1.343, "band_gap_eV": 0.31, "least_direct_gap_eV": 0.31, "magnetic_order": "antiferromagnetic", "net_spin_moment_μB_per_formula_unit": 0.0, "largest_atomic_spin_moment_μB": 3.35}, "structure": {"cell": {"a": 4.702, "c": 15.204}, "sites": [["Fe", "6b", 0, 0, 0], ["C", "6a", 0, 0, 0.25], ["O", "18e", 0.2758, 0, 0.25]], "relaxed_in": "optB88-vdW", "starting_structure": "a measured one from the Crystallography Open Database", "before_relaxation": {"space_group": "R-3c", "cell": {"a": 4.687, "c": 15.383}, "sites": [["Fe", "6b", 0, 0, 0], ["C", "6a", 0, 0, 0.25], ["O", "18e", 0.2743, 0, 0.25]]}}, "measured": ["Measured at an unlisted temperature: a = 4.687 Å and c = 15.383 Å (Elliot, Acta Crystallographica B, 2010; COD 2104746). The relaxed volume is 0.5% smaller. In the measured cell, the relaxed fractional coordinates put every atom within 0.01 Å of its measured place."], "notes_on_the_results": {"notes": ["Relaxed FeCO₃: space group R-3c, 10 atoms in the primitive cell, 9.70 Å³ per atom, 3.97 g/cm³", "Neighbours: Fe has 6 O at 2.14 Å [FeO₆ octahedron]. C has 3 O at 1.30 Å. O has 1 C at 1.30 Å and 2 Fe at 2.14 Å. The shortest Fe–Fe distance is 3.71 Å.", "Formation energy: −1.343 eV per atom, from ferromagnetic bcc Fe (space group Im-3m), graphite (space group P6_3/mmc) and O₂ molecules.", "Magnetism: undecided, since the states that were compared may fill their orbitals differently. The results here are for the one that ends lowest, which is antiferromagnetic, with no net moment. Spins are opposed in 1/3 of the Fe–Fe pairs at 3.71 Å and in 2/3 at 4.70 Å. The spins form alternating (012) layers, 3.6 Å apart. The moments within atomic spheres, whose radii are about 0.4 of each atom's shortest bond and so grow with it, are Fe ±3.35; O ±0.05 and 0.00 μB.", "This is the lowest state found from 11 collinear starts. On the structure relaxed from parallel spins, rougher runs with fewer k-points give the states these energies in meV per Fe, by the share of Fe–Fe pairs that are opposed: this order (1/3 at 3.70 Å and 2/3 at 4.72 Å), −46; half at 3.70 Å and 2/3 at 4.72 Å, −37; 2/3 at 3.70 Å and 2/3 at 4.72 Å, −34; parallel, 0; all at 3.70 Å and none at 4.72 Å, +23. With each relaxed and with the full k-points, this state lies 53 meV per Fe below parallel spins. The list leaves out further states, from +10.7 up. In the list, the states at 0 and +23 are metals.", "The starting symmetry leaves electrons in a partly filled degenerate level, which this order's lower symmetry splits. Parallel spins weren't found with it split alike, so the difference between the two isn't a coupling of spins alone, and isn't counted as one.", "This order strains the crystal by up to 1.1% and shifts atoms by up to 0.02 Å, which is averaged out in the structure above. Before that averaging, Fe has 6 O (2 at 2.11, 2 at 2.14 and 2 at 2.15 Å).", "Band gap (optB88-vdW): 0.31 eV, direct. That is in the zone of the magnetic cell, which is twice as large as the crystal's primitive cell and folds its bands."]}, "run_times": {"this_calculation": ["VASP, optB88-vdW single point, 12 runs (10 atoms): from 34 s (196 k-points, light settings) to 3.5 min (675 k-points, spin-polarised) on 16 vCPUs, summing to 17 min.", "VASP, optB88-vdW single point, 7 runs (20 atoms, spin-polarised): from 77 s (98 k-points, light settings) to 29 min (100 k-points) on 32 vCPUs, summing to 82 min.", "The learned potential PET-OMat, finite-difference Hessian to precondition DFT's relaxation, 6 runs: from 8 s (20 atoms) to 11 s (10 atoms) on 4 vCPUs (AMD EPYC), summing to 55 s.", "VASP, optB88-vdW relaxation, 4 runs (10 atoms, spin-polarised): from 3.6 min (200 k-points, 4 steps) to 58 min (192 k-points, 9 steps) on 16 vCPUs, summing to 2.1 h.", "VASP, optB88-vdW relaxation, 2 runs (20 atoms, 60 k-points, spin-polarised): 14 min (4 steps) and 69 min (13 steps) on 32 vCPUs.", "VASP, optB88-vdW single point with band energies, 2 runs (20 atoms, 100 k-points, spin-polarised): 16 min (bands at 272 k-points) and 35 min (bands at 249 k-points) on 32 vCPUs.", "Together these used 153 vCPU-hours."]}}